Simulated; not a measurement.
{"formula": "Fe17O18", "space_group": "P-1", "property": "refractive index and optical absorption", "method": {"name": "r²SCAN+U by independent particles, moved to HSE06's gap, without excitons, local fields, phonons or spin–orbit coupling", "program": "dft", "known_error": "We have no test on magnets, and in our tests on 54 other crystals with direct gaps over 1.2 eV, it missed the refractive index measured below the gap by 3% on average."}, "notes": ["In a magnet one shift for all transitions is crude, and those within an ion's own shell, which colour many such crystals, are missing.", "The onsets share the error of HSE06's gap. In our tests on 44 magnetic insulators of 3d metals, HSE06 missed the measured gap, mostly an edge of absorption, by 0.7 eV on average, and was usually too wide.", "The remaining notes are on the crystal's structure and ground state.", "In our tests on oxides, the gap in r²SCAN with a U missed measured ones by 0.5 eV on average, and was about as often too wide as too narrow.", "r²SCAN+U can choose the wrong magnetic order, or give one to a crystal that really has none."], "caution": "The crystal's structure or ground state is in some doubt; see the notes after the results.", "values": {"refractive_index_at_long_wavelengths": 2.25, "electronic_permittivity": 5.08, "refractive_index_at_589_nm": 2.07, "refractive_index_at_589_nm_by_polarisation": {"at 41° from b": 1.51, "at 27° from c": 2.3, "at 31° from a": 2.4}, "birefringence_at_long_wavelengths": 0.108, "birefringence_at_589_nm": 0.89, "abbe_number": null, "onset_of_direct_absorption_at_1_per_μm_eV": 1.94, "onset_above_band_gap_eV": 0.02, "onset_of_direct_absorption_at_10_per_μm_eV": 2.01, "direct_absorption_at_589_nm_per_μm": 5.2, "efficiency_of_an_ideal_solar_cell_0.5_μm_thick_by_direct_absorption_percent": 20.6}, "structure": {"cell": {"a": 6.785, "b": 8.057, "c": 8.14, "alpha": 110.88, "beta": 95.08, "gamma": 114.78}, "sites": [["Fe", "1a", 0, 0, 0], ["Fe", "2i", 0.0214, 0.3376, 0.336], ["Fe", "2i", 0.1691, 0.7287, 0.0562], ["Fe", "2i", 0.1808, 0.3973, 0.7178], ["Fe", "2i", 0.1785, 0.0604, 0.3962], ["Fe", "2i", 0.3317, 0.1078, 0.7823], ["Fe", "2i", 0.3343, 0.4488, 0.1171], ["Fe", "2i", 0.3365, 0.7698, 0.4476], ["Fe", "2i", 0.4984, 0.8208, 0.8255], ["O", "2i", 0.0688, 0.8533, 0.5094], ["O", "2i", 0.0878, 0.5505, 0.1999], ["O", "2i", 0.1061, 0.2118, 0.865], ["O", "2i", 0.2271, 0.2209, 0.2378], ["O", "2i", 0.2231, 0.5805, 0.5972], ["O", "2i", 0.2545, 0.907, 0.9201], ["O", "2i", 0.4036, 0.6273, 0.9602], ["O", "2i", 0.4132, 0.311, 0.6561], ["O", "2i", 0.4406, 0.9838, 0.3132]], "relaxed_in": "r²SCAN+U (U = 2.5 eV on Fe)", "starting_structure": "a calculated one from the Materials Project"}, "ground_state": {"method": "r²SCAN+U", "program": "dft", "energy_above_hull_meV_per_atom": null, "magnetic_order": "antiferromagnetic", "kind_of_order_is_decided_in_this_method": false}, "notes_on_the_results": {"notes": ["Every transition is moved up by 0.51 eV, which makes the least direct gap 1.93 eV, as in HSE06. That is also its band gap, to within 0.02 eV.", "The transition across r²SCAN+U's least direct gap is forbidden or nearly so: its Kane energy 2|p|²/m is under 0.01 eV. The first transition at that point whose mean Kane energy is 1 eV or more lies 2.40 eV higher. But absorption is strong just above that gap, so the transition across the least direct gap doesn't describe the edge.", "Some polarisation reaches 1 per μm at 1.93 eV, and at 2.87 eV all of them do, a spread of 0.94 eV. The first polarisation lies at 21° from b and the last at 35° from a, 79° apart. In between, the strongest absorption falls back to 0.39 per μm, at 2.65 eV.", "Up to 9 eV, the mean ε₂, smoothed, has peaks of 1.5 at 2.0 eV, 3.7 at 4.5 eV, 5.1 at 6.0 eV and 4.8 at 7.1 eV.", "Light of 589 nm lies above the direct gap, so the index there is the real part of a complex one, which we haven't tested and which can change fast with the wavelength. The mean index doesn't rise from 656 nm to 486, where it is 2.52 and 2.32, so it has no Abbe number.", "The mean indices, the absorption, its onsets and the efficiency are from n and k averaged over the three principal polarisations, whose permittivities are the eigenvalues of the complex tensor. The electronic permittivity is the mean of those eigenvalues in the static limit, and so needn't be the mean index squared. At 589 nm the three polarisations have indices of 1.51, 2.30 and 2.40, and coefficients 4πk/λ of 13, 0.40 and 2.3 per μm. The onsets that are given for single polarisations are for linear ones, which needn't be these. Where the polarisations differ much, a real film or powder can be far from their mean, depending on its grains' size and orientation.", "Sunlight (AM1.5G) offers 16.4 mA/cm² above the band gap of 1.92 eV, of which a film 500 nm thick on a mirror, with no reflection at its front, absorbs 13.8. With only the radiative loss of a perfect absorber with that gap, a film's efficiency would be 20.6%.", "The remaining notes are on the crystal's structure and ground state.", "Started from a learned potential's guess instead, DFT relaxes the crystal into another form, with space group P-1 and 10.41 Å³ per atom, which is 6 meV per atom lower, and which the energy above the hull doesn't count.", "The lowest calculated mixture of competing phases rests on the fitted energy of Fe, with which that metal's compounds are usually off by 0.1 eV for each of its atoms, and seldom by over 0.3. Alloys and other metal-rich compounds of Fe are left out in r²SCAN+U, and one of them might lower the mixture."]}, "run_times": {"this_property": ["HSE06 single point with band energies (70 atoms, 6 k-points, bands at 2 k-points, spin-polarised): 3.0 min on 32 vCPUs (AMD EPYC).", "r²SCAN+U single point with independent-particle optics (70 atoms, 60 k-points, 343 empty bands, spin-polarised): 1.8 h on 32 vCPUs (AMD EPYC).", "r²SCAN+U single point with independent-particle optics (70 atoms, 60 k-points, 1 k-point for the optics, 254 empty bands, spin-polarised): 52 min on 16 vCPUs (AMD EPYC).", "Together these used 73 vCPU-hours."]}}